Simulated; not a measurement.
{"material": "P2₁/m Nb₂Se₃(10-1) on Imm2 Cu₂SnTe₃(010)", "family": "joints between two conductors", "design": {"substrate": "Cu2SnTe3", "film": "Nb2Se3", "fit": 1}, "method": "One abrupt interface between two stoichiometric slabs in vacuum, at 0 K, with the film strained to the substrate. Indices are on the axes of each space group's standard setting. Each crystal was relaxed beforehand in r²SCAN+rVV10 in VASP. The learned potential PET-MAD ranked its faces and endings, and with D3 chose the arrangement, and but for magnetic metals and some other magnets set the film's thinning and inner displacements and each slab's far face, which DFT holds as they are. r²SCAN+rVV10 in our DFT code (PAW, 480 eV, dipole correction) relaxed up to 6 Å on each side of the interface, and the same atoms of each slab alone, for up to three pairs of endings. The values are those of the pair with the highest work of separation less the cost of its two cuts, which is the potential's less what the bare slabs gain in DFT.", "check_against_measurements": {"summary": "The works were compared with published values for 30 pairs. The 6 pairs of solid elements, whose values rest on estimated surface energies, were 0.27 J/m² off (root mean square), but the 24 of a metal on a carbide, nitride or boride, mostly measured as liquid drops and then raised by 28% (the median by which the solid metals' calculated surface energies exceed their liquids' measured surface tensions), were 1.3 J/m² too high on average, and their differences hardly beat predicting none (1.15 against 1.26 J/m²). The work functions of 41 faces, nearly all of elements, were 0.31 eV off, and 0.11 eV too low on average. Works between other compounds, and the distance, are unchecked. About a fifth of the library was added after this comparison: most of its magnets, ordered alloys and semimetals, every crystal of over 24 atoms, and those with Pr, Nd or a noble gas.", "properties": {"work of separation": {"bar": "missed, with an error in a change of 1.18 J/m², against a bar of 0.45 and 1.44 for predicting no change", "least_change_taken_as_resolved": "1.45 J/m²"}, "contact potential": {"bar": "missed, with an error in a change of 0.41 eV, against a bar of 0.30 and 0.82 for predicting no change", "least_change_taken_as_resolved": "0.45 eV"}}}, "warnings": ["Nothing tests how far the two crystals would react in time, or whether this interface could be grown. Other faces, endings or oxygen contents can give very different values."], "caution": "Some of these results are doubtful; see the notes after them.", "substrate": {"formula": "Cu2SnTe3", "space_group": "Imm2", "lattice_lengths_A": [4.349, 12.919, 6.039], "face": "(010)", "cells_in_the_ending": 1, "outer_planes_before_relaxing": "CuTe, SnTe at 2.3 Å", "on_the_relaxed_bare_face": "each element's outermost atom lies at a depth of 0.0 Å for Te, 0.7 Å for Cu and 2.4 Å for Sn", "bare_work_function_eV": 4.55}, "film": {"formula": "Nb2Se3", "space_group": "P2_1/m", "lattice_lengths_A": [6.554, 3.453, 9.237], "face": "(10-1)", "cells_in_the_ending": 1, "outer_planes_before_relaxing": "Se₂, NbSe at 0.6 Å, Nb₂ at 1.8 Å, NbSe at 3.1 Å", "on_the_relaxed_bare_face": "each element's outermost atom lies at a depth of 0.0 Å for Se and 0.9 Å for Nb", "note": "The lattice lengths are the unstrained crystal's, and the bare levels the strained film's.", "bare_work_function_eV": 4.86}, "fit": "3 cells of Nb₂Se₃(10-1) on 4 of Cu₂SnTe₃(010), with [111] along [20-1], in 105.1 Å² and 108 atoms; the film is strained by +2.5% and −0.7% in the plane and −0.4% along its normal", "values": {"work_of_separation_J_per_m2": 0.29, "shortest_distance_across_A": 2.63, "contact_potential_eV": 0.31}, "standard_errors": {}, "definitions": {"work_of_separation_J_per_m2": "The energy to part the interface into two relaxed slabs, with the film still strained.", "shortest_distance_across_A": "The shortest distance between an atom of the substrate and one of the film.", "contact_potential_eV": "The film's work function less the substrate's, on the bare faces that join."}, "search": ["the learned potential PET-MAD, with D3's dispersion, relaxed 32 placings, and has a work of separation of 0.32 J/m² for this one", "Cu₂SnTe₃ ends, before relaxing and in one cell of its face, in CuTe, SnTe at 2.3 Å", "Nb₂Se₃ ends, before relaxing and in one cell of its face, in Se₂, NbSe at 0.6 Å, Nb₂ at 1.8 Å, NbSe at 3.1 Å"], "other_endings": [], "bonding": "shortest distance across 2.63 Å (Se–Cu, the film's atom first); contacts within 1.17 times their covalent radii and 0.7 Å of both atoms' shortest: Se–Cu 1.0 per nm² at 2.63 Å, Nb–Te 1.0 per nm² at 3.34 Å", "structure": {"cell_A": [[8.699, 6.039, 0.0], [-8.699, 6.039, 0.0], [0.0, 0.0, 38.4]], "symbols": "Te Cu Sn Te Cu Te Te Cu Sn Te Cu Te Te Cu Sn Te Cu Te Te Cu Sn Te Cu Te Te Cu Sn Te Cu Te Te Cu Sn Te Cu Te Te Cu Sn Te Cu Te Te Cu Sn Te Cu Te Se Se Se Nb Nb Nb Nb Se Se Se Se Se Se Nb Nb Nb Nb Se Se Se Se Se Se Nb Nb Nb Nb Se Se Se Se Se Se Nb Nb Nb Nb Se Se Se Se Se Se Nb Nb Nb Nb Se Se Se Se Se Se Nb Nb Nb Nb Se Se Se", "substrate_atoms": 48, "positions_from_the_learned_potential_A": [[6.51, 4.52, 7.48], [-4.36, 5.58, 8.18], [-2.18, 9.24, 9.88], [-0.01, 7.4, 9.92], [0.0, 6.04, 12.11], [6.52, 4.7, 12.23], [0.03, 7.74, 14.05], [-2.2, 9.01, 14.12], [-4.37, 6.26, 16.64], [-2.16, 10.46, 16.25], [-2.08, 8.83, 18.14], [-4.27, 7.94, 18.98], [2.16, 4.52, 7.48], [-0.01, 11.62, 8.18], [2.17, 3.2, 9.88], [-4.36, 7.4, 9.92], [-4.35, 6.04, 12.11], [2.17, 4.7, 12.23], [-4.36, 7.63, 14.16], [2.2, 2.98, 14.12], [0.08, 0.14, 16.3], [2.19, 4.38, 16.28], [2.19, 2.73, 18.17], [0.03, 1.54, 18.64], [2.16, 10.56, 7.48], [-0.01, 5.58, 8.18], [2.17, 9.24, 9.88], [4.34, 7.4, 9.92], [4.35, 6.04, 12.11], [-6.52, 4.7, 12.23], [4.34, 7.76, 13.99], [2.18, 9.13, 14.25], [-0.01, 6.17, 16.34], [2.2, 10.34, 16.56], [2.1, 8.74, 18.58], [-0.08, 7.45, 18.75], [-2.19, 4.52, 7.48], [4.34, 5.58, 8.18], [-2.18, 3.2, 9.88], [-0.01, 1.37, 9.92], [0.0, 0.0, 12.11], [-2.17, 4.7, 12.23], [-0.0, 1.7, 14.02], [-2.18, 3.04, 14.18], [4.34, 6.24, 16.28], [-2.21, 4.38, 16.39], [-2.21, 2.59, 18.16], [4.32, 7.5, 18.71], [2.2, 10.38, 30.79], [2.7, 1.95, 30.92], [-2.8, 9.4, 30.45], [5.48, 5.86, 29.98], [-7.14, 6.48, 29.23], [-4.24, 7.42, 29.12], [-2.37, 10.04, 27.93], [5.95, 6.54, 27.64], [-5.39, 5.9, 27.46], [3.73, 3.38, 27.3], [-2.27, 10.12, 25.02], [-7.66, 5.64, 24.81], [-4.51, 6.97, 24.61], [3.83, 3.47, 24.36], [5.85, 6.03, 23.26], [-5.92, 5.06, 23.05], [-4.02, 7.67, 22.23], [4.3, 4.16, 21.88], [7.53, 5.52, 21.42], [-6.6, 7.18, 21.56], [8.0, 6.35, 30.79], [-0.2, 3.96, 30.92], [3.0, 5.38, 30.45], [2.58, 7.87, 29.98], [-1.34, 2.46, 29.23], [1.56, 3.4, 29.12], [3.43, 6.02, 27.93], [3.05, 8.55, 27.64], [0.41, 1.87, 27.46], [0.83, 5.4, 27.3], [3.52, 6.11, 25.02], [-1.85, 1.58, 24.94], [1.31, 2.98, 24.68], [0.94, 5.5, 24.39], [2.51, 8.21, 23.27], [-0.16, 1.1, 23.1], [1.82, 3.67, 22.33], [1.36, 6.15, 21.89], [4.52, 7.56, 21.73], [-0.72, 3.17, 21.5], [5.1, 8.37, 30.79], [-3.1, 5.98, 30.92], [0.1, 7.39, 30.45], [-0.32, 9.88, 29.98], [-4.24, 4.47, 29.23], [-1.34, 5.41, 29.12], [0.53, 8.03, 27.93], [0.15, 10.57, 27.64], [-2.49, 3.89, 27.46], [-2.07, 7.41, 27.3], [0.58, 8.12, 25.07], [-4.75, 3.59, 24.78], [-1.58, 4.98, 24.69], [-2.02, 7.49, 24.36], [0.03, 10.0, 23.2], [-2.8, 3.05, 23.13], [-1.15, 5.68, 22.31], [-1.52, 8.18, 21.9], [1.73, 9.63, 21.26], [-3.63, 5.1, 21.49]], "relaxed_positions_A": [[6.51, 4.52, 7.48], [-4.36, 5.58, 8.18], [-2.18, 9.24, 9.88], [-0.01, 7.4, 9.92], [0.0, 6.04, 12.11], [6.52, 4.7, 12.23], [0.01, 7.76, 14.02], [-2.21, 9.02, 14.13], [-4.38, 6.25, 16.57], [-2.17, 10.48, 16.25], [-2.11, 8.79, 18.07], [-4.3, 7.92, 18.89], [2.16, 4.52, 7.48], [-0.01, 11.62, 8.18], [2.17, 3.2, 9.88], [-4.36, 7.4, 9.92], [-4.35, 6.04, 12.11], [2.17, 4.7, 12.23], [-4.37, 7.66, 14.12], [2.19, 3.0, 14.13], [0.08, 0.14, 16.27], [2.17, 4.41, 16.27], [2.16, 2.7, 18.11], [-0.02, 1.57, 18.59], [2.16, 10.56, 7.48], [-0.01, 5.58, 8.18], [2.17, 9.24, 9.88], [4.34, 7.4, 9.92], [4.35, 6.04, 12.11], [-6.52, 4.7, 12.23], [4.33, 7.78, 13.97], [2.18, 9.13, 14.27], [-0.01, 6.23, 16.31], [2.19, 10.32, 16.6], [2.05, 8.85, 18.78], [-0.1, 7.47, 18.75], [-2.19, 4.52, 7.48], [4.34, 5.58, 8.18], [-2.18, 3.2, 9.88], [-0.01, 1.37, 9.92], [0.0, 0.0, 12.11], [-2.17, 4.7, 12.23], [-0.0, 1.71, 13.99], [-2.18, 3.04, 14.17], [4.33, 6.27, 16.27], [-2.21, 4.41, 16.35], [-2.24, 2.59, 18.06], [4.28, 7.57, 18.69], [2.23, 10.32, 30.82], [2.72, 1.89, 30.95], [-2.78, 9.34, 30.48], [5.51, 5.8, 30.01], [-7.12, 6.42, 29.26], [-4.22, 7.36, 29.14], [-2.34, 9.98, 27.96], [5.97, 6.48, 27.67], [-5.36, 5.84, 27.49], [3.75, 3.32, 27.32], [-2.26, 10.04, 24.99], [-7.66, 5.54, 24.87], [-4.5, 6.93, 24.62], [3.85, 3.43, 24.31], [5.91, 5.9, 23.2], [-5.94, 5.09, 23.07], [-4.02, 7.59, 22.2], [4.32, 4.09, 21.81], [7.6, 5.49, 21.37], [-6.58, 7.12, 21.47], [8.03, 6.29, 30.82], [-0.17, 3.9, 30.95], [3.02, 5.32, 30.48], [2.61, 7.81, 30.01], [-1.32, 2.4, 29.26], [1.58, 3.33, 29.14], [3.45, 5.95, 27.96], [3.07, 8.49, 27.67], [0.43, 1.81, 27.49], [0.85, 5.33, 27.32], [3.51, 6.03, 24.99], [-1.78, 1.47, 24.91], [1.35, 2.91, 24.68], [0.95, 5.43, 24.36], [2.5, 8.11, 23.26], [-0.04, 1.01, 23.1], [1.84, 3.61, 22.3], [1.37, 6.1, 21.84], [4.56, 7.49, 21.74], [-0.71, 3.09, 21.52], [5.13, 8.31, 30.82], [-3.07, 5.92, 30.95], [0.12, 7.33, 30.48], [-0.29, 9.82, 30.01], [-4.22, 4.41, 29.26], [-1.32, 5.35, 29.14], [0.56, 7.97, 27.96], [0.17, 10.51, 27.67], [-2.46, 3.83, 27.49], [-2.05, 7.35, 27.32], [0.58, 8.04, 25.05], [-4.77, 3.53, 24.76], [-1.56, 4.91, 24.69], [-1.99, 7.41, 24.33], [-0.0, 9.94, 23.21], [-2.78, 2.98, 23.16], [-1.14, 5.62, 22.29], [-1.52, 8.12, 21.86], [1.75, 9.59, 21.29], [-3.62, 5.03, 21.49]], "largest_force_eV_per_A": 0.082}, "notes_on_the_results": {"warnings": ["Cu₂SnTe₃ has few states at its Fermi level, which its faces, strain or doping can therefore move, and it's calculated without spin–orbit coupling."]}, "run_times": ["structure search with the learned potential PET-MAD and D3 (108 atoms): 173 s on 16 vCPUs (AMD EPYC).", "r²SCAN+rVV10 relaxation of a slab in our DFT code, 3 runs (48 to 108 atoms): 73 to 616 s each on 16 vCPUs (AMD EPYC).", "r²SCAN+rVV10 single point of a slab in our DFT code (108 atoms): 389 s on 60 vCPUs (AMD EPYC).", "r²SCAN+rVV10 single point of a slab in our DFT code, 2 runs (48 to 60 atoms): 106 to 222 s each on 16 vCPUs (AMD EPYC)."]}